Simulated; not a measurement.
{"subject": "A step of wet etching: the Si–Sb bond of Si(OH)₃–SbH₂, attacked in water by F⁻, with 3 further water molecules", "context": "The cluster is a free molecule that stands for one site of antimony-doped silicon, with no lattice to hold it. The etchant is met in ammonium fluoride and buffered HF. Clusters and etchants are crossed systematically, so this needn't be a workable etch, and one step's rate isn't a film's etch rate.", "cluster_smiles": "O[Si:1](O)(O)[SbH2:2]", "etchant_smiles": "[F-:3]", "numbered_atoms": "1 is the centre, 2 leaves it, and 3 or an atom like it attacks. Protons on N, O, S and halogens are free to move, so the names are of the starting forms.", "total_charge": -1, "method": {"search": "A learned potential (OrbMol-v2), with a correction for the solvent that we fitted to DFT, searched at random for the complexes, intermediates and saddles, with protons passing directly or by way of the other molecules. It kept only paths on which the named etchant breaks the named bond, though a water may bind the centre too, and which leave the cluster's other bonds whole. So an attack by another of the molecules, on another bond or on a capping group may be faster. Most of that search ran on a quicker network that we taught to copy the potential, which then refined the lowest. All structures are closed shells, so no path by way of radicals, or of the solid's own electrons and holes, was searched.", "structures_and_vibrations": "B3LYP-D4 in PySCF, in a C-PCM continuum of water with SMD's radii (but at least 2 Å for metals), then converged the lowest candidates, followed each saddle downhill to both its ends by relaxations in short steps, and gave the vibrations, by differences of its forces. Its basis is def2-SVP on H to F, and def2-TZVP on heavier atoms without the main groups' f functions, with diffuse functions on N, chalcogens and halogens. Every structure, vibration and energy here is from DFT or beyond. ", "energies": "Final energies are single points by PySCF, in the def2-TZVPD basis with density fitting, in SMD's continuum of water at 25 °C, with SMD18's radii for Br and I and at least 2 Å for each metal. Elements past Kr have def2's scalar-relativistic core potentials, and there is no other relativity, no spin–orbit coupling and no counterpoise correction. The second continuum is C-PCM, with 1.2 times the van der Waals radii (1.32 Å for H, and at least 2.4 Å for metals) and no surface tensions. The values in a vacuum are on the same structures. There most ions with two or more negative charges don't bind their last electrons, which only the basis holds in. CCSD(T) is a composite estimate of its basis limit in a vacuum, with ωB97M-V's solvation energy added: Hartree–Fock in quadruple zeta, MP2's correlation extrapolated from triple and quadruple zeta (both by PySCF), and Psi4's DLPNO-CCSD(T) less its local MP2 in triple zeta, with its normal cut-offs, but for a tight one on pairs and looser ones on triples. The bases are jun-cc-pV(n+d)Z for H, B to F and Al to Cl, cc-pwCVnZ for the d block, and aug-cc-pwCVnZ less its highest diffuse shell for the heavier p block, with core potentials from Cu on. The d block's outer cores and the heavier p block's d shells are correlated, and other cores are frozen. On 14 small reactions of ours, the local approximation was 0.014 eV (0.6% of their mean size) from canonical CCSD(T) on average, and at most 0.04 eV (3%), and bound every complex a little too weakly.", "charges_and_bond_orders": "Charges, Wiberg's bond orders (both in intrinsic atomic orbitals) and frontier levels are ωB97M-V's in SMD. Atoms are numbered by their lines in that point's own structure, and angles are in degrees.", "free_energies": "A free energy adds to each method's energy the zero-point and thermal terms of a rigid rotor and harmonic oscillator, with Grimme's free-rotor entropy for soft modes, at 1 mol/L. Each state is the lowest arrangement that was found for it, with no symmetry number or entropy of conformers, so values are for one bond. Changes of conformer and of hydrogen bonds, the moves of protons away from an intermediate's centre or within the reactants' and products' complexes, and a metal's uptake of water are all taken to be fast.", "barriers_and_rates": "The barrier is the largest rise in free energy along the path, from the separate reactants, their complex, or any intermediate that is reached before that rise's top. B3LYP-D4, with estimated thermal terms, judges which minima off the path are so reached. But where such a minimum seemed deep enough to raise the barrier, and its way in lay within about 30 kJ/mol of that top, ωB97M-V at 25 °C settles it for all methods. Every method's barrier is along the path that is lowest by ωB97M-V, which needn't be its own lowest. Rates are Eyring's, with no tunnelling or recrossing. The continuum is that of pure water at 25 °C at every temperature, which is a rough stand-in for a hot or concentrated bath, and its own entropy is counted in the energy. Bringing molecules together costs a gas's entropy here, so a barrier from the separate reactants probably grows too fast with temperature, by roughly 15 kJ/mol in 100 K, and these rates give no reliable activation energy."}, "known_errors": "These calculations missed their check against measurements, in every method. On 31 measured rates of molecules in water, ωB97M-V's barriers are 13 kJ/mol (17%) off on average, which is over a hundredfold in rate. It orders 49 of 53 clearly different pairs of molecules' rates rightly, but its differences are about as far off as the measured ones are large. Against 19 etch rates of Si, Ge and their compounds, each taken as one site's barrier, it's 27 kJ/mol (30%) off, and orders only 16 of 21 clear pairs rightly, so it doesn't predict selectivities. Its 22 activation energies are 30 kJ/mol (51%) too low on average. No molecule tested an oxidation, fluoride's attack on Si, or any bond of Si or Ge but Si–O, and nothing tested HfO₂, ZrO₂, a low-k film or any III–V compound but AlN. In our own tests, three new searches in place of the one, with an earlier and less thorough way of following them up, moved 102 barriers by 4 kJ/mol (6%) on average, 13 of them by over 10, and by at most 26. Converging and vibrating the structures again in a triple-zeta basis on every atom moved 21 smaller cases' barriers by 1.2 kJ/mol (1.4%) on average, and by at most 4. The forces leave out the grid's response. Adding it, on a finer grid, moved 34 structures' free energies by 0.3 kJ/mol on average (0.4% of a typical barrier), and by at most 3.", "separate_reactants": {"about": "The zero of every level is the cluster alone at 1 mol/L, and the etchant together with its waters at 1 mol/L, each in the continuum.", "cluster": {"centre": "Si2", "centre's_charge": 1.55, "centre's_neighbours": [{"atoms": "Si2–Sb5", "group": "SbH₂, which leaves", "length_ang": 2.591, "bond_order": 0.91, "charge": 0.13}, {"atoms": "Si2–O1", "group": "OH", "length_ang": 1.649, "bond_order": 0.73, "charge": -0.92, "hydrogen_bonds_accepted": 0, "angle_from_the_leaving_atom": 112}, {"atoms": "Si2–O3", "group": "OH", "length_ang": 1.649, "bond_order": 0.73, "charge": -0.92, "hydrogen_bonds_accepted": 0, "angle_from_the_leaving_atom": 112}, {"atoms": "Si2–O4", "group": "OH", "length_ang": 1.649, "bond_order": 0.74, "charge": -0.92, "hydrogen_bonds_accepted": 0, "angle_from_the_leaving_atom": 115}], "highest_filled_eV": -8.813, "lowest_empty_eV": 0.687}, "etchant_with_its_waters": {"molecules": "F⁻ + 3 H₂O", "highest_filled_eV": -11.043, "imaginary_modes_counted_as_real_per_cm": ["44i"]}}, "mechanism": "associative: the centre takes a new group, and the bond breaks afterwards", "lowest_path_found": [{"point": "the reactants' complex", "molecules": "SbSiH₅O₃ + F⁻ + 3 H₂O", "free_energy_at_25_C_kJ_per_mol": {"ωB97M-V": 18.2, "PBE0-D3(BJ)": 14.2, "r²SCAN-D4": 9.5, "LC-ωPBE-D3(BJ)": 21.4, "CCSD(T)": 21.4, "ωB97M-V in C-PCM": 7.2}, "energy_without_thermal_terms_by_ωB97M-V_kJ_per_mol": -58.3, "centre": "Si2", "centre's_charge": 1.52, "centre's_neighbours": [{"atoms": "Si2–Sb5", "group": "SbH₂, which leaves", "length_ang": 2.587, "bond_order": 0.91, "charge": 0.12}, {"atoms": "Si2–O1", "group": "OH", "length_ang": 1.644, "bond_order": 0.76, "charge": -0.95, "hydrogen_bonds_accepted": 0, "angle_from_the_leaving_atom": 105}, {"atoms": "Si2–O3", "group": "OH", "length_ang": 1.651, "bond_order": 0.74, "charge": -0.95, "hydrogen_bonds_accepted": 0, "angle_from_the_leaving_atom": 115}, {"atoms": "Si2–O4", "group": "OH", "length_ang": 1.641, "bond_order": 0.78, "charge": -0.96, "hydrogen_bonds_accepted": 0, "angle_from_the_leaving_atom": 107}]}, {"point": "saddle 1", "what": "Between the two ends of its descents, Si2–F6 forms.", "unstable_mode_per_cm": "133i", "that_mode_mostly_changes": ["Si2–F6"], "free_energy_at_25_C_kJ_per_mol": {"ωB97M-V": 36.8, "PBE0-D3(BJ)": 44.5, "r²SCAN-D4": 34.4, "LC-ωPBE-D3(BJ)": 46.3, "CCSD(T)": 43.3, "ωB97M-V in C-PCM": 32.8}, "energy_without_thermal_terms_by_ωB97M-V_kJ_per_mol": -41.7, "centre": "Si2", "centre's_charge": 1.54, "centre's_neighbours": [{"atoms": "Si2–Sb5", "group": "SbH₂, which leaves", "length_ang": 2.596, "bond_order": 0.87, "charge": 0.07}, {"atoms": "Si2–O1", "group": "OH", "length_ang": 1.654, "bond_order": 0.74, "charge": -0.93, "hydrogen_bonds_accepted": 0, "angle_from_the_leaving_atom": 117}, {"atoms": "Si2–O3", "group": "OH", "length_ang": 1.699, "bond_order": 0.64, "charge": -0.95, "hydrogen_bonds_accepted": 0, "angle_from_the_leaving_atom": 102}, {"atoms": "Si2–O4", "group": "OH", "length_ang": 1.672, "bond_order": 0.71, "charge": -0.92, "hydrogen_bonds_accepted": 0, "angle_from_the_leaving_atom": 120}, {"atoms": "Si2–F6", "group": "F", "length_ang": 2.185, "bond_order": 0.22, "charge": -0.66, "hydrogen_bonds_accepted": 2, "angle_from_the_leaving_atom": 79}]}, {"point": "intermediate 1", "what": "an adduct", "molecules": "SbSiH₅O₃F⁻ + 3 H₂O", "free_energy_at_25_C_kJ_per_mol": {"ωB97M-V": 14.8, "PBE0-D3(BJ)": 19.2, "r²SCAN-D4": 13.5, "LC-ωPBE-D3(BJ)": 30.8, "CCSD(T)": 12.0, "ωB97M-V in C-PCM": 3.6}, "energy_without_thermal_terms_by_ωB97M-V_kJ_per_mol": -61.3, "centre": "Si2", "centre's_charge": 1.77, "centre's_neighbours": [{"atoms": "Si2–Sb5", "group": "SbH₂, which leaves", "length_ang": 3.016, "bond_order": 0.49, "charge": -0.3}, {"atoms": "Si2–O1", "group": "OH", "length_ang": 1.664, "bond_order": 0.73, "charge": -0.91, "hydrogen_bonds_accepted": 0, "angle_from_the_leaving_atom": 88}, {"atoms": "Si2–O3", "group": "OH", "length_ang": 1.675, "bond_order": 0.7, "charge": -0.88, "hydrogen_bonds_accepted": 1, "angle_from_the_leaving_atom": 88}, {"atoms": "Si2–O4", "group": "OH", "length_ang": 1.672, "bond_order": 0.7, "charge": -0.88, "hydrogen_bonds_accepted": 1, "angle_from_the_leaving_atom": 88}, {"atoms": "Si2–F6", "group": "F", "length_ang": 1.678, "bond_order": 0.51, "charge": -0.62, "hydrogen_bonds_accepted": 1, "angle_from_the_leaving_atom": 179}], "imaginary_modes_counted_as_real_per_cm": ["29i"]}, {"point": "held point 1", "what": "No clearly lower saddle was found for this part, in which Si2–Sb5 breaks. So B3LYP-D4 held that bond at a series of lengths, and relaxed each structure from its neighbour, starting from an arrangement that the learned potential had searched for. This is that scan's highest point.", "scan's_lengths_ang": [3.02, 3.18, 3.34], "scan's_B3LYP-D4_energies_above_a_minimum_with_the_bond_whole_kJ_per_mol": [0.0, -0.5, -3.2], "free_energy_at_25_C_kJ_per_mol": {"ωB97M-V": 16.6, "PBE0-D3(BJ)": 21.0, "r²SCAN-D4": 15.3, "LC-ωPBE-D3(BJ)": 32.6, "CCSD(T)": 13.9, "ωB97M-V in C-PCM": 5.4}, "energy_without_thermal_terms_by_ωB97M-V_kJ_per_mol": -61.2, "centre": "Si2", "centre's_charge": 1.77, "centre's_neighbours": [{"atoms": "Si2–Sb5", "group": "SbH₂, which leaves", "length_ang": 3.016, "bond_order": 0.49, "charge": -0.3}, {"atoms": "Si2–O1", "group": "OH", "length_ang": 1.664, "bond_order": 0.73, "charge": -0.91, "hydrogen_bonds_accepted": 0, "angle_from_the_leaving_atom": 88}, {"atoms": "Si2–O3", "group": "OH", "length_ang": 1.675, "bond_order": 0.7, "charge": -0.88, "hydrogen_bonds_accepted": 1, "angle_from_the_leaving_atom": 88}, {"atoms": "Si2–O4", "group": "OH", "length_ang": 1.672, "bond_order": 0.7, "charge": -0.88, "hydrogen_bonds_accepted": 1, "angle_from_the_leaving_atom": 88}, {"atoms": "Si2–F6", "group": "F", "length_ang": 1.679, "bond_order": 0.5, "charge": -0.62, "hydrogen_bonds_accepted": 1, "angle_from_the_leaving_atom": 179}]}, {"point": "intermediate 2", "what": "an intermediate with the bond broken and a new group on the centre", "molecules": "SiH₃O₃F + SbH₂⁻ + 3 H₂O", "free_energy_at_25_C_kJ_per_mol": {"ωB97M-V": -20.6, "PBE0-D3(BJ)": -17.3, "r²SCAN-D4": -23.5, "LC-ωPBE-D3(BJ)": -5.6, "CCSD(T)": -23.3, "ωB97M-V in C-PCM": -42.7}, "energy_without_thermal_terms_by_ωB97M-V_kJ_per_mol": -90.5, "centre": "Si2", "centre's_charge": 1.99, "centre's_neighbours": [{"atoms": "Si2–Sb5", "group": "SbH₂, which leaves", "length_ang": 4.358, "bond_order": 0, "charge": -0.55}, {"atoms": "Si2–O1", "group": "OH", "length_ang": 1.616, "bond_order": 0.79, "charge": -0.95, "hydrogen_bonds_accepted": 0, "angle_from_the_leaving_atom": 89}, {"atoms": "Si2–O3", "group": "OH", "length_ang": 1.623, "bond_order": 0.78, "charge": -0.94, "hydrogen_bonds_accepted": 0, "angle_from_the_leaving_atom": 69}, {"atoms": "Si2–O4", "group": "OH", "length_ang": 1.62, "bond_order": 0.78, "charge": -0.95, "hydrogen_bonds_accepted": 0, "angle_from_the_leaving_atom": 66}, {"atoms": "Si2–F6", "group": "F", "length_ang": 1.62, "bond_order": 0.6, "charge": -0.6, "hydrogen_bonds_accepted": 0, "angle_from_the_leaving_atom": 168}]}, {"point": "saddle 2", "what": "Between the two ends of its descents, H12 moves from O4 to Sb5.", "unstable_mode_per_cm": "1212i", "that_mode_mostly_changes": ["O4–H12", "Sb5–H12"], "free_energy_at_25_C_kJ_per_mol": {"ωB97M-V": 9.5, "PBE0-D3(BJ)": 7.4, "r²SCAN-D4": -8.1, "LC-ωPBE-D3(BJ)": 21.9, "CCSD(T)": 7.4, "ωB97M-V in C-PCM": -5.8}, "energy_without_thermal_terms_by_ωB97M-V_kJ_per_mol": -48.4, "centre": "Si2", "centre's_charge": 1.94, "centre's_neighbours": [{"atoms": "Si2–Sb5", "group": "SbH₃, which leaves", "length_ang": 4.302, "bond_order": 0, "charge": -0.15}, {"atoms": "Si2–O1", "group": "OH", "length_ang": 1.632, "bond_order": 0.77, "charge": -0.95, "hydrogen_bonds_accepted": 0, "angle_from_the_leaving_atom": 153}, {"atoms": "Si2–O3", "group": "OH", "length_ang": 1.633, "bond_order": 0.76, "charge": -0.95, "hydrogen_bonds_accepted": 0, "angle_from_the_leaving_atom": 99}, {"atoms": "Si2–O4", "group": "O", "length_ang": 1.599, "bond_order": 0.88, "charge": -1.02, "hydrogen_bonds_accepted": 2, "angle_from_the_leaving_atom": 41}, {"atoms": "Si2–F6", "group": "F", "length_ang": 1.637, "bond_order": 0.58, "charge": -0.61, "hydrogen_bonds_accepted": 0, "angle_from_the_leaving_atom": 77}], "other_changing_bonds": [{"atoms": "O4–H12", "length_ang": 1.336, "bond_order": 0.31}, {"atoms": "Sb5–H12", "length_ang": 1.943, "bond_order": 0.64}]}, {"point": "the products' complex", "molecules": "SiH₂O₃F⁻ + SbH₃ + 3 H₂O", "free_energy_at_25_C_kJ_per_mol": {"ωB97M-V": -60.1, "PBE0-D3(BJ)": -48.5, "r²SCAN-D4": -62.6, "LC-ωPBE-D3(BJ)": -49.2, "CCSD(T)": -58.8, "ωB97M-V in C-PCM": -53.7}, "energy_without_thermal_terms_by_ωB97M-V_kJ_per_mol": -119.9, "centre": "Si2", "centre's_charge": 1.92, "centre's_neighbours": [{"atoms": "Si2–Sb5", "group": "SbH₃, which leaves", "length_ang": 4.358, "bond_order": 0, "charge": 0.34}, {"atoms": "Si2–O1", "group": "OH", "length_ang": 1.642, "bond_order": 0.74, "charge": -0.96, "hydrogen_bonds_accepted": 0}, {"atoms": "Si2–O3", "group": "OH", "length_ang": 1.658, "bond_order": 0.7, "charge": -0.93, "hydrogen_bonds_accepted": 0}, {"atoms": "Si2–O4", "group": "O", "length_ang": 1.576, "bond_order": 0.99, "charge": -1.09, "hydrogen_bonds_accepted": 2}, {"atoms": "Si2–F6", "group": "F", "length_ang": 1.631, "bond_order": 0.58, "charge": -0.61, "hydrogen_bonds_accepted": 0}], "imaginary_modes_counted_as_real_per_cm": ["48i", "6i"]}], "barrier": {"at_25_C_kJ_per_mol": {"ωB97M-V": 36.8, "PBE0-D3(BJ)": 44.5, "r²SCAN-D4": 34.4, "LC-ωPBE-D3(BJ)": 46.3, "CCSD(T)": 43.3, "ωB97M-V in C-PCM": 36.9}, "range_over_the_methods_kJ_per_mol": 11.9, "that_range_as_percent_of_ωB97M-V's_barrier": 32, "by_ωB97M-V_it_runs": "from the separate reactants to saddle 1", "its_parts_by_ωB97M-V_kJ_per_mol": {"energy_in_a_vacuum": -132.1, "the_continuum": 90.3, "zero_point_energy": 16.7, "thermal_enthalpy": -5.1, "minus_T_times_entropy": 66.9}, "the_same_rise_by_the_structures'_B3LYP-D4_kJ_per_mol": 52.8}, "rates": [{"celsius": 25, "barrier_by_ωB97M-V_kJ_per_mol": 36.8, "log10_of_the_rate_per_second_with_1_mol_per_L_of_etchant": {"ωB97M-V": 6.3, "PBE0-D3(BJ)": 5.0, "r²SCAN-D4": 6.8, "LC-ωPBE-D3(BJ)": 4.7, "CCSD(T)": 5.2, "ωB97M-V in C-PCM": 6.3}, "log10_of_the_dilute_rate_constant_from_the_separate_reactants_by_ωB97M-V_L_per_mol_s": 6.3}, {"celsius": 80, "barrier_by_ωB97M-V_kJ_per_mol": 48.7, "log10_of_the_rate_per_second_with_1_mol_per_L_of_etchant": {"ωB97M-V": 5.7, "PBE0-D3(BJ)": 4.5, "r²SCAN-D4": 6.0, "LC-ωPBE-D3(BJ)": 4.3, "CCSD(T)": 4.7, "ωB97M-V in C-PCM": 6.3}}], "net_reaction": {"about": "That bond's reaction with the neutral reagent, between separate molecules in the continuum with no explicit water, each at 1 mol/L but for water, which is pure. Against eight measured equilibria, ωB97M-V's net reactions are 28 kJ/mol (109%) too favourable for the four in which HF replaces a borate's OH, and 6 (47%) off on average for the rest. Against the NBS tables (Wagman et al., J. Phys. Chem. Ref. Data 11, Suppl. 2, 1982), ωB97M-V in SMD hydrates a lone HF 14 kJ/mol (43%) too weakly, and a water 4 kJ/mol (16%) too strongly, which by itself makes the side with HF too high.", "smiles": "F + O[Si](O)(O)[SbH2] >> O[Si](O)(O)F + [SbH3]", "free_energy_at_25_C_kJ_per_mol": {"ωB97M-V": -131.2, "PBE0-D3(BJ)": -114.1, "r²SCAN-D4": -130.7, "LC-ωPBE-D3(BJ)": -121.8, "CCSD(T)": -128.7, "ωB97M-V in C-PCM": -133.1}, "energy_without_thermal_terms_by_ωB97M-V_kJ_per_mol": -120.9}, "other_saddles_or_held_points": {"about": "These are the structures' own B3LYP-D4 energies, with no thermal terms, above the reactants' complex. None is on the paths above.", "list": [{"between": ["intermediate 2", "an intermediate with the bond broken and a new group on the centre"], "is_a_saddle": true, "energy_kJ_per_mol": 28.6, "changing_bonds_ang": ["Si–O 2.26"]}, {"between": ["the products' complex", "an intermediate with the bond broken and a new group on the centre"], "is_a_saddle": true, "energy_kJ_per_mol": 43.6, "changing_bonds_ang": ["O–H 1.28", "Sb–H 1.99"]}, {"between": ["the reactants' complex", "intermediate 2"], "is_a_saddle": true, "energy_kJ_per_mol": 92.4, "changing_bonds_ang": ["Si–Sb 2.64", "Si–F 2.49"]}]}, "starts_in_the_search": 27364, "series": ["Si(OH)₃ bound to a dopant, in which what changes is the group that leaves", "Si(OH)₃–SbH₂ with each etchant"], "structures_ang": {"the separate cluster": ["O 0.815 0.222 -1.832", "Si -0.165 0.022 -0.521", "O -1.579 0.790 -0.883", "O -0.522 -1.587 -0.462", "Sb 0.919 0.973 1.632", "H 1.217 1.092 -1.980", "H -2.272 0.823 -0.206", "H 0.156 -2.198 -0.134", "H 1.815 -0.481 1.826", "H -0.384 0.344 2.561"], "the reactants' complex": ["O 1.314 0.836 1.744", "Si 0.098 1.263 0.722", "O -1.064 0.095 0.826", "O 0.598 1.405 -0.835", "Sb -0.633 3.620 1.501", "F 0.151 -0.532 -2.421", "O 2.496 -1.510 1.127", "O -2.271 -0.571 -1.513", "O 1.033 -2.473 -0.954", "H 1.759 -0.038 1.565", "H -1.598 -0.100 0.012", "H 0.691 -1.733 -1.534", "H -2.101 3.491 0.615", "H -1.378 2.976 2.911", "H 0.449 0.641 -1.477", "H 1.961 -1.881 0.375", "H -2.780 0.143 -1.925", "H -1.386 -0.569 -1.977", "H 0.237 -2.895 -0.596", "H 2.426 -2.168 1.835"], "saddle 1": ["O -1.228 0.591 1.039", "Si 0.134 1.412 0.585", "O -0.354 2.877 1.295", "O 1.522 1.164 1.483", "Sb 0.320 2.074 -1.918", "F 0.774 -0.484 -0.293", "O -1.978 -2.074 0.366", "O 0.660 -2.638 1.211", "O -0.794 -1.512 -2.134", "H -1.366 -0.334 0.745", "H 0.267 3.608 1.171", "H 2.001 0.374 1.190", "H 0.686 3.726 -1.588", "H 1.989 1.686 -2.018", "H -1.748 -1.976 -0.584", "H -1.160 -2.451 0.758", "H 0.824 -2.379 2.130", "H 0.793 -1.808 0.682", "H -1.192 -0.767 -2.610", "H -0.150 -1.089 -1.508"], "intermediate 1": ["O 2.830 -0.951 -0.195", "Si 1.238 -0.536 0.058", "O 0.051 -1.063 -0.998", "O 0.788 0.266 1.454", "Sb 0.919 -3.136 1.553", "F 1.429 0.905 -0.781", "O -0.602 2.747 -1.434", "O -0.959 2.494 1.377", "O -2.050 0.444 -2.006", "H 3.082 -1.800 0.194", "H -0.316 -1.929 -0.760", "H 0.527 -0.325 2.177", "H -0.040 -2.441 2.812", "H -0.510 -3.598 0.694", "H -1.221 2.025 -1.695", "H 0.233 2.264 -1.294", "H -0.357 1.725 1.457", "H -0.927 2.700 0.417", "H -2.790 0.326 -1.391", "H -1.325 -0.115 -1.638"], "held point 1": ["O 2.829 -0.947 -0.189", "Si 1.236 -0.536 0.059", "O 0.053 -1.066 -1.002", "O 0.779 0.265 1.453", "Sb 0.920 -3.137 1.552", "F 1.426 0.906 -0.779", "O -0.603 2.743 -1.438", "O -0.945 2.512 1.376", "O -2.057 0.439 -1.994", "H 3.083 -1.794 0.202", "H -0.313 -1.932 -0.764", "H 0.512 -0.325 2.174", "H -0.056 -2.447 2.801", "H -0.496 -3.610 0.679", "H -1.222 2.021 -1.698", "H 0.233 2.261 -1.297", "H -0.352 1.735 1.455", "H -0.918 2.712 0.416", "H -2.786 0.318 -1.367", "H -1.325 -0.118 -1.639"], "intermediate 2": ["O 0.329 -0.808 -2.735", "Si -0.895 -0.365 -1.778", "O -0.869 1.211 -1.392", "O -1.026 -1.345 -0.495", "Sb 1.987 0.419 1.396", "F -2.189 -0.572 -2.730", "O -1.176 1.901 1.210", "O 2.822 -0.922 -1.792", "O -2.476 -0.488 1.582", "H 1.260 -0.853 -2.374", "H -1.019 1.510 -0.458", "H -1.574 -1.072 0.293", "H 3.275 0.791 2.491", "H 1.603 -1.005 2.299", "H -1.363 2.808 1.500", "H -0.252 1.697 1.515", "H 2.754 -0.589 -0.858", "H 3.115 -1.843 -1.700", "H -2.204 -0.898 2.417", "H -2.103 0.424 1.609"], "saddle 2": ["O 1.843 0.242 -1.701", "Si 0.997 0.477 -0.326", "O 1.147 2.073 -0.014", "O -0.495 -0.098 -0.335", "Sb -2.106 -0.489 2.493", "F 1.818 -0.292 0.864", "O -1.075 -2.246 -1.803", "O -0.386 3.048 1.999", "O 1.395 -2.116 -2.947", "H 1.733 -0.630 -2.167", "H 0.601 2.444 0.726", "H -1.133 -0.231 0.831", "H -0.699 -0.347 3.483", "H -2.455 1.192 2.715", "H -0.914 -1.428 -1.251", "H -1.787 -2.004 -2.415", "H 0.127 3.176 2.813", "H -1.026 2.345 2.223", "H 0.482 -2.275 -2.591", "H 1.934 -2.841 -2.596"], "the products' complex": ["O -1.543 -1.925 -0.075", "Si -0.481 -1.487 -1.248", "O 1.020 -2.105 -0.911", "O -0.491 0.040 -1.640", "Sb 1.578 0.924 1.742", "F -0.903 -2.458 -2.489", "O -2.399 0.041 1.600", "O 1.787 1.287 -2.192", "O -1.549 1.917 -0.170", "H -1.129 1.206 -0.754", "H 1.563 -1.581 -0.302", "H 0.935 0.798 -1.987", "H 2.606 0.499 3.055", "H 0.648 -0.504 1.955", "H -2.119 0.808 1.032", "H -1.862 -1.223 0.549", "H 2.617 0.125 0.627", "H 2.304 1.209 -1.377", "H -1.782 0.054 2.348", "H -0.797 2.376 0.236"]}, "run_times": ["search by a learned potential (OrbMol-v2) plus a model of solvation, 6 runs (10 to 20 atoms): 97 to 1,424 s each on 16 vCPUs (AMD EPYC, Intel Xeon).", "convergence of saddles, with the descents to their ends, by B3LYP-D4 in C-PCM water, in PySCF, 13 runs (20 atoms): 254 to 1,203 s each on 8 vCPUs (AMD EPYC, Intel Xeon).", "relaxation of the lowest candidates by B3LYP-D4 in C-PCM water, in PySCF, 8 runs (20 atoms): 131 to 520 s each on 8 vCPUs (AMD EPYC, Intel Xeon).", "vibrations by B3LYP-D4 in C-PCM water, in PySCF, 8 runs (20 atoms): 352 to 541 s each on 16 vCPUs (AMD EPYC, Intel Xeon).", "def2-TZVPD single points in PySCF, in four functionals in SMD water, and in ωB97M-V also in C-PCM and a vacuum, 19 runs (2 to 20 atoms): 11 to 561 s each on 4 vCPUs (AMD EPYC, Intel Xeon).", "relaxed scan of a bond by B3LYP-D4 in C-PCM water, in PySCF (20 atoms): 101 s on 8 vCPUs (AMD EPYC).", "search by a learned potential (OrbMol-v2) plus a model of solvation, 4 runs (2 to 10 atoms): 11 to 142 s each on 4 vCPUs (AMD EPYC).", "relaxation of the lowest candidates by B3LYP-D4 in C-PCM water, in PySCF, 5 runs (2 to 10 atoms): 12 to 149 s each on 4 vCPUs (AMD EPYC, Intel Xeon).", "vibrations by B3LYP-D4 in C-PCM water, in PySCF, 5 runs (2 to 10 atoms): 7 to 153 s each on 4 vCPUs (AMD EPYC, Intel Xeon)."]}